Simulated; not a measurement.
{"formula": "CsB3S5", "space_group": "P2_12_12_1", "property": "electric field gradients and quadrupole couplings", "method": {"name": "r²SCAN", "program": "dft", "known_error": "In our tests on 74 crystals, 83 quadrupole couplings of various elements lay typically 10% from the measured ones, and within 25% four times in five, though small ones can be far off."}, "notes": ["The gradients are for atoms at rest. Vzz is the tensor's principal value of largest size. A coupling is the size of eQVzz/h, for the isotope's tabulated quadrupole moment Q (Stone, IAEA, INDC(NDS)-0833, 2021). A site's number counts its element's sites in the structure's order.", "The remaining notes are on the crystal's structure and ground state.", "The gap in r²SCAN is typically 20 to 30% too narrow, by our tests."], "caution": "Some of these results are doubtful; see the notes after them.", "structure": {"cell": {"a": 7.467, "b": 10.659, "c": 10.883}, "sites": [["Cs", "4a", 0.1872, 0.1396, 0.4057], ["B", "4a", 0.0711, 0.2369, 0.7902], ["B", "4a", 0.1934, 0.503, 0.7519], ["B", "4a", 0.1526, 0.3981, 0.0019], ["S", "4a", 0.0483, 0.0764, 0.7331], ["S", "4a", -0.0076, 0.2831, 0.9414], ["S", "4a", 0.1851, 0.3375, 0.6833], ["S", "4a", 0.1371, 0.3929, 0.1686], ["S", "4a", 0.2063, 0.4987, 0.416]], "relaxed_in": "r²SCAN", "starting_structure": "a calculated one from the Open Quantum Materials Database"}, "values": {"sites": {"Cs": {"Vzz_1e21_V_per_m2": -2.68, "asymmetry": 0.93, "isotope": "133Cs", "quadrupole_coupling_size_MHz": 0.222, "highest_NQR_line_MHz": 0.043}, "B1": {"Vzz_1e21_V_per_m2": 2.4, "asymmetry": 0.07, "Vzz_axis": "at 89° to its shortest bond (to S)", "isotope": "11B", "quadrupole_coupling_size_MHz": 2.35, "highest_NQR_line_MHz": 1.18}, "B2": {"Vzz_1e21_V_per_m2": 0.31, "asymmetry": 0.52, "Vzz_axis": "towards a neighbouring S", "isotope": "11B", "quadrupole_coupling_size_MHz": 0.307, "highest_NQR_line_MHz": 0.16}, "B3": {"Vzz_1e21_V_per_m2": 2.31, "asymmetry": 0.16, "Vzz_axis": "at 89° to its shortest bond (to S)", "isotope": "11B", "quadrupole_coupling_size_MHz": 2.26, "highest_NQR_line_MHz": 1.14}, "S1": {"Vzz_1e21_V_per_m2": -13.1, "asymmetry": 0.95, "isotope": "33S", "quadrupole_coupling_size_MHz": 22.0, "highest_NQR_line_MHz": 12.6}, "S2": {"Vzz_1e21_V_per_m2": 11.2, "asymmetry": 0.64, "isotope": "33S", "quadrupole_coupling_size_MHz": 18.8, "highest_NQR_line_MHz": 10.0}, "S3": {"Vzz_1e21_V_per_m2": 10.2, "asymmetry": 0.49, "isotope": "33S", "quadrupole_coupling_size_MHz": 17.2, "highest_NQR_line_MHz": 8.94}, "S4": {"Vzz_1e21_V_per_m2": 11.8, "asymmetry": 0.67, "isotope": "33S", "quadrupole_coupling_size_MHz": 19.9, "highest_NQR_line_MHz": 10.7}, "S5": {"Vzz_1e21_V_per_m2": 11.0, "asymmetry": 0.79, "isotope": "33S", "quadrupole_coupling_size_MHz": 18.4, "highest_NQR_line_MHz": 10.1}}}, "ground_state": {"method": "r²SCAN", "program": "dft", "energy_above_hull_meV_per_atom": 10, "magnetic_order": "none"}, "notes_on_the_results": {"notes": ["By Löwdin's projections, B1's p orbital along the axis of Vzz holds 0.62 electrons, and the two across it 0.83 each on average; B2's p orbital along the axis of Vzz holds 0.76 electrons, and the two across it 0.78 each on average; B3's p orbital along the axis of Vzz holds 0.63 electrons, and the two across it 0.83 each on average. These counts move charge from anions to cations, so they compare only between sites with like neighbours, and to about 0.03 electron. In our tests such counts followed large changes of a gradient, but not always those of about 10%.", "Where the asymmetry is near 1, Vzz's sign and axis say little.", "The remaining notes are on the crystal's structure and ground state.", "The crystal's relaxation moved far from the starting structure.", "The crystal lies 10 meV per atom above another structure of this formula, one built by analogy with a form of CsB₃O₅, in space group P2_12_12_1 too but with its atoms arranged differently."]}, "run_times": {"this_property": ["r²SCAN single point with electric field gradients (36 atoms, 54 k-points): 25 s on 16 vCPUs (Intel Xeon).", "r²SCAN single point (36 atoms, 54 k-points): 19 s on 16 vCPUs (AMD EPYC).", "Together these used 12 vCPU-minutes."]}}